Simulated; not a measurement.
{"formula": "Mg6PtAg5", "space_group": "Cmmm", "property": "relaxed structure and formation energy", "method": {"name": "r²SCAN", "program": "dft", "known_error": "On alloys and other crystals with few anions or none in our tests, it missed measured formation enthalpies by 0.05 eV per atom and volumes by 1.5% on average. Its competing phases and elements may have used any of our builds. Put on one zero, their energies agreed within 0.13 meV per atom in nine of ten, but about one magnetic run in fifty ended in another state."}, "notes": ["A learned potential took the relaxation's first steps, and DFT finished it. No distortion of lower symmetry was looked for, except any that an order of spins or orbitals brings, so the crystal may be unstable against one.", "The values with spin–orbit coupling rest on a further run, with no atom moved. All the others leave it out.", "The hull is built from a list of measured and predicted phases of these elements, in the same method. Most of those were relaxed by a learned potential and then loosely by DFT, which in a few left the potential's cell as it was.", "In our tests the cohesive energies of 22 transition metals missed by 0.4 eV per atom on average, and a compound carries its elements' errors in proportion.", "The states at the Fermi level are averaged over about 0.1 eV.", "A label such as Mg1 counts that element's sites, in the structure's order.", "The formation energy is relative to hcp Mg, fcc Pt and fcc Ag.", "Our list of phases has no other structure of this formula, so none was compared."], "values": {"formation_energy_eV_per_atom": -0.332, "energy_above_hull_meV_per_atom": 3, "cohesive_energy_eV_per_atom": 2.86, "band_gap_eV": 0.0, "states_at_fermi_level_per_eV_per_atom": 0.3, "unenhanced_sommerfeld_coefficient_mJ_per_K2_per_mol_of_atoms": 0.7, "density_g_per_cm3": 6.94, "volume_Å3_per_atom": 17.56, "magnetic_order": "none", "formation_energy_with_spin_orbit_eV_per_atom": -0.326, "band_gap_with_spin_orbit_eV": 0.0, "states_at_fermi_level_with_spin_orbit_per_eV_per_atom": 0.3, "dimensions_of_bonding": 3, "is_polar": false, "nearest_neighbours_Å": {"Mg–Pt": 2.75, "Mg–Ag": 2.79}, "neighbours": {"Mg1": "2 Pt at 2.79 Å, 6 Ag (2 at 2.84, 2 at 2.88 and 2 at 2.91 Å) and 5 Mg (1 at 3.12 and 4 at 3.21 Å)", "Mg2": "1 Pt at 2.75 Å, 7 Ag at 2.79 to 2.90 Å and 3 Mg at 3.21 Å", "Pt": "8 Mg (4 at 2.75 and 4 at 2.79 Å) and 6 Ag (2 at 3.28 and 4 at 3.31 Å)", "Ag1": "8 Mg (4 at 2.79 and 4 at 2.88 Å), 2 Pt at 3.28 Å and 4 Ag at 3.29 Å", "Ag2": "8 Mg (4 at 2.82 and 4 at 2.84 Å) and 4 Ag (2 at 3.19 and 2 at 3.28 Å)", "Ag3": "8 Mg (4 at 2.86, 2 at 2.90 and 2 at 2.91 Å) and 6 Ag (2 at 3.22, 2 at 3.28 and 2 at 3.29 Å)"}, "lowest_mixture_of_other_formulas": [{"formula": "MgAg", "space_group": "Pm-3m", "share_of_atoms": 0.667, "formation_energy_eV_per_atom": -0.211, "structure_is_from": "the Materials Project"}, {"formula": "Mg2PtAg", "space_group": "Fm-3m", "share_of_atoms": 0.333, "formation_energy_eV_per_atom": -0.583, "structure_is_from": "the Materials Project"}], "energy_above_that_mixture_meV_per_atom": 3}, "structure": {"cell": {"a": 4.618, "b": 13.899, "c": 6.565}, "sites": [["Mg", "4k", 0, 0, 0.2373], ["Mg", "8n", 0, 0.3393, 0.2446], ["Pt", "2b", 0.5, 0, 0], ["Ag", "2c", 0.5, 0, 0.5], ["Ag", "4i", 0, 0.171, 0], ["Ag", "4j", 0, 0.1691, 0.5]], "relaxed_in": "r²SCAN", "before_relaxation": {"source": "a calculated one from the Alexandria database", "space_group": "Cmmm", "cell": {"a": 4.62, "b": 13.852, "c": 6.759}, "sites": [["Mg", "4k", 0, 0, 0.2362], ["Mg", "8n", 0, 0.3385, 0.244], ["Pt", "2b", 0.5, 0, 0], ["Ag", "2c", 0.5, 0, 0.5], ["Ag", "4i", 0, 0.1704, 0], ["Ag", "4j", 0, 0.1686, 0.5]]}}, "notes_on_the_results": {"notes": ["The relaxed crystal is itself among the listed phases, one from Alexandria.", "No lower state came from starting with parallel spins."]}, "run_times": {"relaxation_and_ground_state": ["The learned potential PET-MAD, first guess at the structure, which DFT may not use (12 atoms): 16 s on 4 vCPUs (AMD EPYC).", "r²SCAN single point, 5 runs (12 atoms): from 7 s (144 k-points, light settings) to 31 s (432 k-points) on 4 vCPUs, summing to 86 s.", "r²SCAN relaxation, 2 runs (12 atoms, 4 steps): 14 s (200 k-points) and 37 s (432 k-points) on 4 vCPUs (AMD EPYC 9R45).", "r²SCAN single point with band energies (12 atoms, 192 k-points, bands at 188 k-points): 31 s on 4 vCPUs (Intel Xeon 6975P-C).", "r²SCAN single point with density of states (12 atoms, 135 k-points, 1,080-point k-mesh for the density of states): 21 s on 4 vCPUs (Intel Xeon 6975P-C).", "r²SCAN+SOC single point with density of states (12 atoms, 135 k-points, 1,080-point k-mesh for the density of states): 52 s on 16 vCPUs (Intel Xeon).", "Together these used 28 vCPU-minutes."]}}